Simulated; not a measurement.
{"formula": "Na2TaCl6", "space_group": "P2_1/c", "property": "electric field gradients and quadrupole couplings", "method": {"name": "r²SCAN+rVV10", "program": "dft", "known_error": "In our tests on 74 crystals, none a known magnet or with a U, 83 quadrupole couplings lay typically 10% from the measured ones, but small ones can be far off, and in four salts with nearly degenerate d orbitals Fe's Mössbauer splittings were mostly 1.6 to 3 times too large."}, "notes": ["The gradients are for atoms at rest. Vzz is the tensor's principal value of largest size. A coupling is the size of eQVzz/h, for the isotope's tabulated quadrupole moment Q (Stone, IAEA, INDC(NDS)-0833, 2021). A site's number counts its element's sites in the structure's order.", "Spin–orbit coupling is left out, which can move the gradients at and beside Ta. In our tests it moved some heavy elements' by next to nothing, and Bi's in Bi₂Se₃ by over half.", "The gradients are those of the magnetic state, whose order, uneven filling of the orbitals or slight distortion can give a site a gradient or an asymmetry that the structure's symmetry forbids. Where it makes a site's atoms differ, the largest is given. An NQR line leaves out the hyperfine field of that order, which would split it.", "The remaining notes are on the crystal's structure and ground state.", "Without a U, the gap in r²SCAN+rVV10 of a compound with moments on an open d shell can be several times too narrow.", "The magnetic orders were compared without spin–orbit coupling, which is strong on Ta, and can change which is lowest.", "r²SCAN+rVV10 can choose the wrong magnetic order, or give one to a crystal that really has none."], "caution": "The crystal's structure or ground state is in some doubt; see the notes after the results.", "structure": {"cell": {"a": 6.507, "b": 6.854, "c": 11.131, "beta": 121.18}, "sites": [["Na", "4e", 0.3133, 0.1045, 0.7741], ["Ta", "2a", 0, 0, 0], ["Cl", "4e", 0.0983, 0.034, 0.2404], ["Cl", "4e", 0.2249, 0.7038, 0.0624], ["Cl", "4e", 0.3608, 0.1856, 0.06]], "relaxed_in": "r²SCAN+rVV10", "starting_structure": "a calculated one from the Alexandria database"}, "values": {"sites": {"Na": {"Vzz_1e21_V_per_m2": 0.47, "asymmetry": 0.38, "isotope": "23Na", "quadrupole_coupling_size_MHz": 1.19, "highest_NQR_line_MHz": 0.61}, "Ta": {"Vzz_1e21_V_per_m2": 22.9, "asymmetry": 0.35, "isotope": "181Ta", "quadrupole_coupling_size_MHz": 1758, "highest_NQR_line_MHz": 372}, "Cl1": {"Vzz_1e21_V_per_m2": 7.81, "asymmetry": 0.03, "Vzz_axis": "towards a neighbouring Ta", "isotope": "35Cl", "quadrupole_coupling_size_MHz": 15.4, "highest_NQR_line_MHz": 7.71}, "Cl2": {"Vzz_1e21_V_per_m2": 7.62, "asymmetry": 0.27, "Vzz_axis": "towards a neighbouring Ta", "isotope": "35Cl", "quadrupole_coupling_size_MHz": 15.0, "highest_NQR_line_MHz": 7.61}, "Cl3": {"Vzz_1e21_V_per_m2": 7.79, "asymmetry": 0.31, "Vzz_axis": "towards a neighbouring Ta", "isotope": "35Cl", "quadrupole_coupling_size_MHz": 15.4, "highest_NQR_line_MHz": 7.82}}}, "ground_state": {"method": "r²SCAN+rVV10", "program": "dft", "energy_above_hull_meV_per_atom": 40, "magnetic_order": "ferromagnetic", "kind_of_order_is_decided_in_this_method": false}, "notes_on_the_results": {"notes": ["By Löwdin's projections, Cl1's p orbital along the axis of Vzz holds 1.73 electrons, and the two across it 1.88 each on average; Cl2's p orbital along the axis of Vzz holds 1.73 electrons, and the two across it 1.86 each on average; Cl3's p orbital along the axis of Vzz holds 1.73 electrons, and the two across it 1.89 each on average. These counts move charge from anions to cations, so they compare only between sites with like neighbours, and to about 0.03 electron. In our tests an imbalance of under 0.2 electron followed the gradient poorly.", "The remaining notes are on the crystal's structure and ground state.", "The magnetic order is undecided, since the lowest states are too close to rank with confidence.", "The gap depends on the order: in r²SCAN+rVV10 and on the same k-points, another state, with opposed spins and no net moment, has a gap that is 0.10 eV wider."]}, "run_times": {"this_property": ["r²SCAN+rVV10 single point with electric field gradients (18 atoms, 96 k-points, spin-polarised): 54 s on 16 vCPUs (Intel Xeon).", "r²SCAN+rVV10 single point (18 atoms, 96 k-points, spin-polarised): 69 s on 16 vCPUs (Intel Xeon).", "Together these used 33 vCPU-minutes."]}}